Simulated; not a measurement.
{"material": "rutile TiO₂ with 3 Ga for Ti and 3 Ta for Ti in 8 formula units, with its cations in a quasi-random order, stress-free", "wanted": "its energy against competing phases", "method": "Plane-wave PAW DFT in VASP 6.6.1 (a patched build, r10), at 0 K and without spin, in a neutral periodic cell, Ti₂Ga₃Ta₃O₁₆. It has a cutoff of 600 eV, mostly the GW potentials, a correction for Pulay stress, and 16 k-points, moved a quarter of a step off Γ. Its cations' order is the one in that cell whose pair correlations are nearest to a random alloy's. The learned potential PET-MAD searched for distortions from 34 shaken starts, and PBEsol relaxed its lowest 2 minima and went on from the lowest. As the cell repeats, its remaining Ti atoms form endless rows of sites under 4.7 Å apart. Each functional relaxed the atoms and the lattice itself, and went on downhill wherever a vibration at Γ was unstable, alone or with a strain, whose stiffness was taken from the learned potential. So only distortions with this cell's period were tried. Each other phase has its own search and relaxations, in a cell and on a k-mesh of its own. The α-PbO₂-type cell had no test of its vibrations in DFT. HSE06's energies are for the r²SCAN+rVV10 structures, as PBEsol's on a fine k-mesh plus the hybrid's change from it on a coarse one.", "definitions": "A formula unit is that of the undoped host, TiO₂, with its share of any added or missing atoms. Energies have no zero-point or thermal part, and no surfaces. A cell's framework is the bonds of the cations on Ti's sites, up to 1.3 times each one's mean length. The cell counts as its phase while it keeps most of the ideal framework's bonds, gains few others, and keeps roughly its shape, so it may be tilted, distorted, or rebuilt around a dopant. Coordinations are Hoppe's effective ones.", "known_errors": ["Against measurements, where the first method is judged by marks that were set beforehand.", "The enthalpy from undoped rutile to anatase, brookite and α-PbO₂-type TiO₂, in r²SCAN+rVV10, PBEsol, the LDA and HSE06: 3 changes are off by 169%, 287%, 240% and 305% of their mean size (mark 50%); the sign is right in 0, 0, 0 and 0 of 3 (mark 100%). That misses.", "Every method here puts undoped anatase, brookite and α-PbO₂-type TiO₂ below rutile, though all three are measured to lie above it.", "In four cases, finer k-meshes moved these energies by up to 1.5 meV per formula unit (6% of that difference), and HSE06's by up to 4 meV (1% of that one).", "A doped cell is one arrangement, and not an average over them. So the arrangement, and the cell's shape, can decide the sign of a change, and of a trend with the share.", "The learned potential slightly favours polar forms. Of the first 135 cells that were searched again from another seed, two ended lower, by 1 and 4 meV per formula unit. "], "the anatase phase's energy over the rutile one's, in meV per formula unit": {"r²SCAN+rVV10": 103.6, "PBEsol": 26.6, "LDA": 71.0, "HSE06": -11.9, "methods_agree_on_the_sign": "no"}, "the α-PbO₂-type phase's energy over the rutile one's, in meV per formula unit": {"r²SCAN+rVV10": -13.0, "PBEsol": -12.9, "LDA": -20.2, "HSE06": 2.7, "methods_agree_on_the_sign": "no"}, "changes": {"from": "rutile TiO₂, stress-free", "the anatase phase's energy over the rutile one's, in meV per formula unit": {"r²SCAN+rVV10": 107.9, "PBEsol": 89.4, "LDA": 105.6, "HSE06": 79.4, "methods_agree_on_the_sign": "yes"}, "the α-PbO₂-type phase's energy over the rutile one's, in meV per formula unit": {"r²SCAN+rVV10": 13.6, "PBEsol": 9.5, "LDA": 8.3, "HSE06": 8.9, "methods_agree_on_the_sign": "yes"}}, "each_phase_in_r²SCAN+rVV10": {"rutile": {"space_group": "Imm2", "a_b_c_A": [4.626, 4.626, 3.007], "volume_per_formula_unit_A3": 32.17, "mean_bond_A_and_coordination": {"Ga": [1.986, 6.0], "Ti": [1.947, 5.6], "Ta": [1.976, 5.8]}, "framework's_bonds": {"ideal": 48, "lost": 0, "new": 0}, "largest_shift_from_an_ideal_site_A": 0.19, "HSE06_gap_eV": 3.84}, "anatase": {"space_group": "P1", "a_b_c_A": [3.786, 3.756, 10.275], "volume_per_formula_unit_A3": 36.52, "mean_bond_A_and_coordination": {"Ta": [1.964, 5.7], "Ti": [1.935, 5.6], "Ga": [1.892, 4.4]}, "framework's_bonds": {"ideal": 48, "lost": 3, "new": 0}, "largest_shift_from_an_ideal_site_A": 0.65, "HSE06_gap_eV": 3.76}, "α-PbO₂-type": {"space_group": "P1", "a_b_c_A": [4.616, 5.55, 4.937], "volume_per_formula_unit_A3": 31.62, "mean_bond_A_and_coordination": {"Ta": [1.965, 5.5], "Ti": [1.926, 5.0], "Ga": [1.98, 5.7]}, "framework's_bonds": {"ideal": 48, "lost": 0, "new": 0}, "largest_shift_from_an_ideal_site_A": 0.23, "HSE06_gap_eV": 4.78}}, "run_times": ["a search with the learned potential PET-MAD, 3 runs (24 atoms): 63 to 93 s each on 16 vCPUs (AMD EPYC).", "PBEsol relaxation in VASP, 7 runs (24 atoms): 53 to 401 s each on 16 vCPUs (AMD EPYC, Intel Xeon).", "PBEsol forces on displaced atoms in VASP, 11 runs (24 atoms): 552 to 1,504 s each on 16 vCPUs (AMD EPYC, Intel Xeon).", "r²SCAN+rVV10 relaxation in VASP, 4 runs (24 atoms): 560 to 1,971 s each on 16 vCPUs (AMD EPYC).", "PBEsol permittivity and Born charges by perturbation theory in VASP, 3 runs (24 atoms): 723 to 1,192 s each on 16 vCPUs (AMD EPYC, Intel Xeon).", "r²SCAN+rVV10 forces on displaced atoms in VASP, 9 runs (24 atoms): 742 to 1,878 s each on 16 vCPUs (AMD EPYC, Intel Xeon).", "r²SCAN+rVV10 forces on a crystal that slides across the grid in VASP, 6 runs (24 atoms): 373 to 1,241 s each on 16 vCPUs (AMD EPYC, Intel Xeon).", "r²SCAN+rVV10 relaxation under constant forces in VASP, 2 runs (24 atoms): 813 to 1,693 s each on 16 vCPUs (AMD EPYC).", "r²SCAN+rVV10 levels on a fine mesh in VASP (24 atoms): 695 s on 16 vCPUs (AMD EPYC).", "PBEsol relaxation under constant forces in VASP (24 atoms): 587 s on 16 vCPUs (AMD EPYC).", "PBEsol levels on a fine mesh in VASP, 4 runs (24 atoms): 214 to 446 s each on 16 vCPUs (AMD EPYC).", "LDA relaxation in VASP, 3 runs (24 atoms): 106 to 421 s each on 16 vCPUs (AMD EPYC).", "LDA forces on displaced atoms in VASP, 6 runs (24 atoms): 116 to 847 s each on 16 vCPUs (AMD EPYC, Intel Xeon).", "LDA permittivity and Born charges by perturbation theory in VASP (24 atoms): 1,083 s on 16 vCPUs (AMD EPYC).", "LDA relaxation under constant forces in VASP (24 atoms): 246 s on 16 vCPUs (Intel Xeon).", "LDA levels on a fine mesh in VASP (24 atoms): 204 s on 16 vCPUs (AMD EPYC).", "HSE06 single point in VASP, 3 runs (24 atoms): 961 to 2,127 s each on 32 vCPUs (AMD EPYC, Intel Xeon).", "dielectric-dependent hybrid single point in VASP (24 atoms): 1,135 s on 32 vCPUs (AMD EPYC)."]}